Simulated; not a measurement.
{"formula": "CoNb2Se6", "space_group": "C2/m", "property": "Bader charges", "method": {"name": "r²SCAN+rVV10, with Bader's analysis of the density", "program": "our DFT code", "known_error": "In our tests on over 100 crystals, our DFT code's and VASP's mean charges of an element differed by 0.01 e in the median, and by about 0.3 e at most, in perchlorates, where our DFT code's match a calculation with all the electrons."}, "notes": ["Sites are numbered by element in the order of the structure's list, and are given only where an element's atoms differ by 0.05 e or more.", "A Bader charge is not an oxidation state: in a salt it's usually smaller, and in an alloy it also counts how the atoms share the space.", "Our own script averages the atoms' charges, and gives any maximum of the density on a bond between two like atoms of a non-metal or metalloid to those atoms.", "Electrons between the atoms, as in an electride, count as an atom's unless the density has a maximum there.", "The remaining notes are on the crystal's structure and ground state.", "Without a U, r²SCAN+rVV10 can turn an insulating sulfide or selenide with moments into a metal, as r²SCAN did GaV₄S₈ in our tests, though most such metals had no gap in HSE06 either.", "r²SCAN+rVV10 can give a metal moments that are too large, or that the real one lacks, and can choose the wrong order."], "caution": "The crystal's structure or ground state is in some doubt; see the notes after the results.", "values": {"mean_charges_e": {"Co": 0.49, "Nb": 1.64, "Se": -0.63}, "charges_of_unlike_sites_e": {"Se1": -0.6, "Se2": -0.62, "Se3": -0.67}, "mean_basin_volumes_Å3": {"Co": 13.2, "Nb": 13.1, "Se": 26.2}}, "structure": {"cell": {"a": 12.656, "b": 3.387, "c": 10.391, "beta": 118.04}, "sites": [["Co", "2a", 0, 0, 0], ["Nb", "4i", 0.3232, 0, 0.7134], ["Se", "4i", 0.0014, 0, 0.2257], ["Se", "4i", 0.2076, 0, 0.1171], ["Se", "4i", 0.3415, 0, 0.4619]], "relaxed_in": "r²SCAN+rVV10", "starting_structure": "a calculated one from the Alexandria database"}, "ground_state": {"method": "r²SCAN+rVV10", "program": "our DFT code", "energy_above_hull_meV_per_atom": 60, "magnetic_order": "antiferromagnetic", "kind_of_order_is_decided_in_this_method": false}, "notes_on_the_results": {"notes": ["The remaining notes are on the crystal's structure and ground state.", "The magnetic order is undecided, since the lowest states are too close to rank with confidence."]}, "run_times": {"this_property": ["Our DFT code, r²SCAN+rVV10 single point with Bader charges, with its SCF unconverged (18 atoms, 320 k-points, spin-polarised): 9.8 min on 16 vCPUs (AMD EPYC).", "Our DFT code, r²SCAN+rVV10 single point with Bader charges (18 atoms, 320 k-points, spin-polarised): 25 min on 32 vCPUs (AMD EPYC).", "Together these used 16 vCPU-hours."]}}